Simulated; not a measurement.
{"series": "A free film of Hf0.5Zr0.5O2 with faces that come from the fluorite cube's {110}, 8 layers of cations thick, at its crystal's own lattice, with 1 × (O replaced by 2 F) on each face of the cell", "what_changes": "the phase and its face", "about": "These values are gathered from the members' own records, and the series may have further members that aren't given here. A pair of members is compared in the methods that have both. The methods disagree on it if two put it in opposite orders, each by more than any stated margin, and it's otherwise too close to tell if one is within that margin. Signs are counted likewise. A percentage is null where the mean size is within the margin. Agreement between methods doesn't show that they're right.", "quantities": [{"quantity": "the mean surface energy of its two faces, against free HF and H2O at 0 K, in J/m²", "methods_and_checks": ["Single points, in VASP unless another code is named, on r²SCAN+rVV10 structures that the learned potential PET-MAD searched, at 0 K with static nuclei. One-shot HSE06 is HSE06's energy and levels on r²SCAN+rVV10's orbitals, without self-consistency. It hasn't been checked against measurements. A search with twice the effort, from another seed, found a lower form, by over 0.02 J/m², in 3 of 34 films with an ending or moved ions that keep their phase. The largest gain was 0.09 J/m², or 8% of their mean surface energy. The records give the forms so found, but a film with no such start may have missed as much."], "members": [{"member": "monoclinic (P2₁/c), (-101)", "note": "The bare film that its change counts from lies on another cut of the crystal, so that change includes rearranging the film from one cut to the other.", "r²SCAN+rVV10": 0.47, "r²SCAN": 0.241, "PBEsol": 0.251, "LDA": 0.4, "one-shot HSE06": 0.16}, {"member": "monoclinic (P2₁/c), (011)", "r²SCAN+rVV10": 0.452, "r²SCAN": 0.242, "PBEsol": 0.249, "LDA": 0.362, "one-shot HSE06": 0.172}, {"member": "monoclinic (P2₁/c), (110)", "r²SCAN+rVV10": 0.583, "r²SCAN": 0.371, "PBEsol": 0.357, "LDA": 0.475, "one-shot HSE06": 0.299}, {"member": "polar orthorhombic (Pca2₁), (011)", "note": "A film that we count as having left this phase is 0.07 J/m² lower in r²SCAN+rVV10. Its faces have over 11 μC/cm² of uncancelled charge. The bare film that its change counts from is only metastable, 0.35 J/m² over one that has left the phase, in r²SCAN+rVV10."}, {"member": "polar orthorhombic (Pca2₁), (101)", "note": "A film that we count as having left this phase is 0.17 J/m² lower in r²SCAN+rVV10. Its faces have over 11 μC/cm² of uncancelled charge. Any faces with which it leaves its phase are passed over, so its faces needn't be those that it has at other thicknesses. The bare film that its change counts from is only metastable, 0.21 J/m² over one that has left the phase, in r²SCAN+rVV10."}, {"member": "polar orthorhombic (Pca2₁), (110)", "r²SCAN+rVV10": 0.563, "r²SCAN": 0.336, "PBEsol": 0.335, "LDA": 0.458, "one-shot HSE06": 0.258, "HSE06": 0.254}, {"member": "tetragonal (P4₂/nmc), (100)", "note": "A film that we count as having left this phase is 0.05 J/m² lower in r²SCAN+rVV10. The bare film that its change counts from is only metastable, 0.30 J/m² over one that has left the phase, in r²SCAN+rVV10.", "r²SCAN+rVV10": 0.502, "r²SCAN": 0.273, "PBEsol": 0.281, "LDA": 0.412, "one-shot HSE06": 0.21, "HSE06": 0.205}, {"member": "tetragonal (P4₂/nmc), (112)", "note": "A film that we count as having left this phase is 0.17 J/m² lower in r²SCAN+rVV10. Any faces with which it leaves its phase are passed over, so its faces needn't be those that it has at other thicknesses.", "r²SCAN+rVV10": 0.536, "r²SCAN": 0.292, "PBEsol": 0.302, "LDA": 0.485, "one-shot HSE06": 0.202, "HSE06": 0.201}], "agreement": {"margin": 0.02, "all methods": {"on_each_member's_sign": {"agree": 6, "disagree": 0}, "on_each_pair's_order": {"agree": 9, "disagree": 1, "too_close_to_tell": 5}}, "r²SCAN against r²SCAN+rVV10": {"on_each_member's_sign": {"agree": 6, "disagree": 0}, "on_each_pair's_order": {"agree": 12, "disagree": 0, "too_close_to_tell": 3}, "mean_difference": -0.225, "mean_absolute_difference_as_percent_of_the_mean_size": 43.5, "mean_absolute_difference_in_changes_between_members_as_percent_of_their_mean_size": 23.0}, "PBEsol against r²SCAN+rVV10": {"on_each_member's_sign": {"agree": 6, "disagree": 0}, "on_each_pair's_order": {"agree": 13, "disagree": 0, "too_close_to_tell": 2}, "mean_difference": -0.222, "mean_absolute_difference_as_percent_of_the_mean_size": 42.9, "mean_absolute_difference_in_changes_between_members_as_percent_of_their_mean_size": 19.3}, "LDA against r²SCAN+rVV10": {"on_each_member's_sign": {"agree": 6, "disagree": 0}, "on_each_pair's_order": {"agree": 10, "disagree": 1, "too_close_to_tell": 4}, "mean_difference": -0.0857, "mean_absolute_difference_as_percent_of_the_mean_size": 16.5, "mean_absolute_difference_in_changes_between_members_as_percent_of_their_mean_size": 40.3}, "one-shot HSE06 against r²SCAN+rVV10": {"on_each_member's_sign": {"agree": 6, "disagree": 0}, "on_each_pair's_order": {"agree": 12, "disagree": 0, "too_close_to_tell": 3}, "mean_difference": -0.301, "mean_absolute_difference_as_percent_of_the_mean_size": 58.1, "mean_absolute_difference_in_changes_between_members_as_percent_of_their_mean_size": 37.3}, "HSE06 against r²SCAN+rVV10": {"on_each_member's_sign": {"agree": 3, "disagree": 0}, "on_each_pair's_order": {"agree": 2, "disagree": 0, "too_close_to_tell": 1}, "mean_difference": -0.314, "mean_absolute_difference_as_percent_of_the_mean_size": 58.8, "mean_absolute_difference_in_changes_between_members_as_percent_of_their_mean_size": 62.3}}}, {"quantity": "the film's energy over the compound's usual crystal, against free HF and H2O at 0 K, in meV per cation", "methods_and_checks": ["Single points, in VASP unless another code is named, on r²SCAN+rVV10 structures that the learned potential PET-MAD searched, at 0 K with static nuclei. One-shot HSE06 is HSE06's energy and levels on r²SCAN+rVV10's orbitals, without self-consistency. It hasn't been checked against measurements. A search with twice the effort, from another seed, found a lower form, by over 0.02 J/m², in 3 of 34 films with an ending or moved ions that keep their phase. The largest gain was 0.09 J/m², or 8% of their mean surface energy. The records give the forms so found, but a film with no such start may have missed as much."], "members": [{"member": "monoclinic (P2₁/c), (-101)", "note": "The bare film that its change counts from lies on another cut of the crystal, so that change includes rearranging the film from one cut to the other.", "r²SCAN+rVV10": 128.6, "r²SCAN": 65.9, "PBEsol": 68.5, "LDA": 109.4, "one-shot HSE06": 43.8}, {"member": "monoclinic (P2₁/c), (011)", "r²SCAN+rVV10": 132.5, "r²SCAN": 70.9, "PBEsol": 73.0, "LDA": 106.0, "one-shot HSE06": 50.5}, {"member": "monoclinic (P2₁/c), (110)", "r²SCAN+rVV10": 174.3, "r²SCAN": 111.0, "PBEsol": 106.4, "LDA": 141.7, "one-shot HSE06": 89.2}, {"member": "polar orthorhombic (Pca2₁), (011)", "note": "A film that we count as having left this phase is 0.07 J/m² lower in r²SCAN+rVV10. Its faces have over 11 μC/cm² of uncancelled charge. The bare film that its change counts from is only metastable, 0.35 J/m² over one that has left the phase, in r²SCAN+rVV10.", "r²SCAN+rVV10": 261.0, "r²SCAN": 208.3, "PBEsol": 205.2, "LDA": 231.1, "one-shot HSE06": 195.3}, {"member": "polar orthorhombic (Pca2₁), (101)", "note": "A film that we count as having left this phase is 0.17 J/m² lower in r²SCAN+rVV10. Its faces have over 11 μC/cm² of uncancelled charge. Any faces with which it leaves its phase are passed over, so its faces needn't be those that it has at other thicknesses. The bare film that its change counts from is only metastable, 0.21 J/m² over one that has left the phase, in r²SCAN+rVV10.", "r²SCAN+rVV10": 255.8, "r²SCAN": 203.3, "PBEsol": 202.2, "LDA": 231.7, "one-shot HSE06": 188.2, "HSE06": 186.6}, {"member": "polar orthorhombic (Pca2₁), (110)", "r²SCAN+rVV10": 201.0, "r²SCAN": 151.8, "PBEsol": 152.0, "LDA": 175.4, "one-shot HSE06": 140.9, "HSE06": 140.1}, {"member": "tetragonal (P4₂/nmc), (100)", "note": "A film that we count as having left this phase is 0.05 J/m² lower in r²SCAN+rVV10. The bare film that its change counts from is only metastable, 0.30 J/m² over one that has left the phase, in r²SCAN+rVV10.", "r²SCAN+rVV10": 239.9, "r²SCAN": 192.6, "PBEsol": 188.0, "LDA": 203.7, "one-shot HSE06": 186.3, "HSE06": 183.7}, {"member": "tetragonal (P4₂/nmc), (112)", "note": "A film that we count as having left this phase is 0.17 J/m² lower in r²SCAN+rVV10. Any faces with which it leaves its phase are passed over, so its faces needn't be those that it has at other thicknesses.", "r²SCAN+rVV10": 248.2, "r²SCAN": 197.7, "PBEsol": 193.0, "LDA": 223.5, "one-shot HSE06": 183.8, "HSE06": 182.4}], "agreement": {"margin": 3.0, "all methods": {"on_each_member's_sign": {"agree": 8, "disagree": 0}, "on_each_pair's_order": {"agree": 24, "disagree": 1, "too_close_to_tell": 3}}, "r²SCAN against r²SCAN+rVV10": {"on_each_member's_sign": {"agree": 8, "disagree": 0}, "on_each_pair's_order": {"agree": 28, "disagree": 0}, "mean_difference": -55.0, "mean_absolute_difference_as_percent_of_the_mean_size": 26.8, "mean_absolute_difference_in_changes_between_members_as_percent_of_their_mean_size": 11.8}, "PBEsol against r²SCAN+rVV10": {"on_each_member's_sign": {"agree": 8, "disagree": 0}, "on_each_pair's_order": {"agree": 27, "disagree": 0, "too_close_to_tell": 1}, "mean_difference": -56.6, "mean_absolute_difference_as_percent_of_the_mean_size": 27.6, "mean_absolute_difference_in_changes_between_members_as_percent_of_their_mean_size": 10.6}, "LDA against r²SCAN+rVV10": {"on_each_member's_sign": {"agree": 8, "disagree": 0}, "on_each_pair's_order": {"agree": 26, "disagree": 1, "too_close_to_tell": 1}, "mean_difference": -27.4, "mean_absolute_difference_as_percent_of_the_mean_size": 13.3, "mean_absolute_difference_in_changes_between_members_as_percent_of_their_mean_size": 9.9}, "one-shot HSE06 against r²SCAN+rVV10": {"on_each_member's_sign": {"agree": 8, "disagree": 0}, "on_each_pair's_order": {"agree": 26, "disagree": 0, "too_close_to_tell": 2}, "mean_difference": -70.4, "mean_absolute_difference_as_percent_of_the_mean_size": 34.3, "mean_absolute_difference_in_changes_between_members_as_percent_of_their_mean_size": 22.1}, "HSE06 against r²SCAN+rVV10": {"on_each_member's_sign": {"agree": 4, "disagree": 0}, "on_each_pair's_order": {"agree": 4, "disagree": 0, "too_close_to_tell": 2}, "mean_difference": -63.0, "mean_absolute_difference_as_percent_of_the_mean_size": 26.7, "mean_absolute_difference_in_changes_between_members_as_percent_of_their_mean_size": 25.4}}}, {"quantity": "the film's gap, in eV", "methods_and_checks": ["Single points, in VASP unless another code is named, on r²SCAN+rVV10 structures that the learned potential PET-MAD searched, at 0 K with static nuclei. One-shot HSE06 is HSE06's energy and levels on r²SCAN+rVV10's orbitals, without self-consistency. The crystals' ionisation energies in HSE06, one-shot or self-consistent, against 9 from photoemission on oxides and GaN: 7% off on average (our mark is 10%), and 3 are too large in size; the changes between them are 71% off (mark 50%), and 24 of 27 go the right way. This missed our marks. A search with twice the effort, from another seed, found a lower form, by over 0.02 J/m², in 3 of 34 films with an ending or moved ions that keep their phase. The largest gain was 0.09 J/m², or 8% of their mean surface energy. The records give the forms so found, but a film with no such start may have missed as much. One-shot gaps are wider than self-consistent ones by 10% in TiO2, 32% in CeO2, and within 5% of them in our other compounds that had both."], "members": [{"member": "monoclinic (P2₁/c), (-101)", "note": "The bare film that its change counts from lies on another cut of the crystal, so that change includes rearranging the film from one cut to the other.", "r²SCAN+rVV10": 4.38, "one-shot HSE06": 5.58}, {"member": "monoclinic (P2₁/c), (011)", "r²SCAN+rVV10": 4.34, "one-shot HSE06": 5.55}, {"member": "monoclinic (P2₁/c), (110)", "r²SCAN+rVV10": 4.33, "one-shot HSE06": 5.55}, {"member": "polar orthorhombic (Pca2₁), (011)", "note": "A film that we count as having left this phase is 0.07 J/m² lower in r²SCAN+rVV10. Its faces have over 11 μC/cm² of uncancelled charge. The bare film that its change counts from is only metastable, 0.35 J/m² over one that has left the phase, in r²SCAN+rVV10.", "r²SCAN+rVV10": 3.46, "one-shot HSE06": 4.71}, {"member": "polar orthorhombic (Pca2₁), (101)", "note": "A film that we count as having left this phase is 0.17 J/m² lower in r²SCAN+rVV10. Its faces have over 11 μC/cm² of uncancelled charge. Any faces with which it leaves its phase are passed over, so its faces needn't be those that it has at other thicknesses. The bare film that its change counts from is only metastable, 0.21 J/m² over one that has left the phase, in r²SCAN+rVV10.", "r²SCAN+rVV10": 3.29, "one-shot HSE06": 4.54, "HSE06": 4.36}, {"member": "polar orthorhombic (Pca2₁), (110)", "r²SCAN+rVV10": 4.44, "one-shot HSE06": 5.7, "HSE06": 5.59}, {"member": "tetragonal (P4₂/nmc), (100)", "note": "A film that we count as having left this phase is 0.05 J/m² lower in r²SCAN+rVV10. The bare film that its change counts from is only metastable, 0.30 J/m² over one that has left the phase, in r²SCAN+rVV10.", "r²SCAN+rVV10": 4.62, "one-shot HSE06": 5.87, "HSE06": 5.78}, {"member": "tetragonal (P4₂/nmc), (112)", "note": "A film that we count as having left this phase is 0.17 J/m² lower in r²SCAN+rVV10. Any faces with which it leaves its phase are passed over, so its faces needn't be those that it has at other thicknesses.", "r²SCAN+rVV10": 4.47, "one-shot HSE06": 5.75, "HSE06": 5.62}], "agreement": {"margin": 0.05, "all methods": {"on_each_member's_sign": {"agree": 8, "disagree": 0}, "on_each_pair's_order": {"agree": 24, "disagree": 0, "too_close_to_tell": 4}}, "one-shot HSE06 against r²SCAN+rVV10": {"on_each_member's_sign": {"agree": 8, "disagree": 0}, "on_each_pair's_order": {"agree": 24, "disagree": 0, "too_close_to_tell": 4}, "mean_difference": 1.24, "mean_absolute_difference_as_percent_of_the_mean_size": 29.8, "mean_absolute_difference_in_changes_between_members_as_percent_of_their_mean_size": 6.1}, "HSE06 against r²SCAN+rVV10": {"on_each_member's_sign": {"agree": 4, "disagree": 0}, "on_each_pair's_order": {"agree": 5, "disagree": 0, "too_close_to_tell": 1}, "mean_difference": 1.13, "mean_absolute_difference_as_percent_of_the_mean_size": 26.9, "mean_absolute_difference_in_changes_between_members_as_percent_of_their_mean_size": 6.7}}}, {"quantity": "the crystal's ionisation energy through the film's faces, as their mean, in eV", "methods_and_checks": ["Single points, in VASP unless another code is named, on r²SCAN+rVV10 structures that the learned potential PET-MAD searched, at 0 K with static nuclei. One-shot HSE06 is HSE06's energy and levels on r²SCAN+rVV10's orbitals, without self-consistency. The crystals' ionisation energies in HSE06, one-shot or self-consistent, against 9 from photoemission on oxides and GaN: 7% off on average (our mark is 10%), and 3 are too large in size; the changes between them are 71% off (mark 50%), and 24 of 27 go the right way. This missed our marks. A search with twice the effort, from another seed, found a lower form, by over 0.02 J/m², in 3 of 34 films with an ending or moved ions that keep their phase. The largest gain was 0.09 J/m², or 8% of their mean surface energy. The records give the forms so found, but a film with no such start may have missed as much. One-shot gaps are wider than self-consistent ones by 10% in TiO2, 32% in CeO2, and within 5% of them in our other compounds that had both."], "members": [{"member": "monoclinic (P2₁/c), (-101)", "note": "The bare film that its change counts from lies on another cut of the crystal, so that change includes rearranging the film from one cut to the other.", "r²SCAN+rVV10": 8.65, "one-shot HSE06": 9.39}, {"member": "monoclinic (P2₁/c), (011)", "r²SCAN+rVV10": 8.25, "one-shot HSE06": 8.98}, {"member": "monoclinic (P2₁/c), (110)", "r²SCAN+rVV10": 8.39, "one-shot HSE06": 9.12}, {"member": "polar orthorhombic (Pca2₁), (011)", "note": "A film that we count as having left this phase is 0.07 J/m² lower in r²SCAN+rVV10. Its faces have over 11 μC/cm² of uncancelled charge. The bare film that its change counts from is only metastable, 0.35 J/m² over one that has left the phase, in r²SCAN+rVV10."}, {"member": "polar orthorhombic (Pca2₁), (101)", "note": "A film that we count as having left this phase is 0.17 J/m² lower in r²SCAN+rVV10. Its faces have over 11 μC/cm² of uncancelled charge. Any faces with which it leaves its phase are passed over, so its faces needn't be those that it has at other thicknesses. The bare film that its change counts from is only metastable, 0.21 J/m² over one that has left the phase, in r²SCAN+rVV10."}, {"member": "polar orthorhombic (Pca2₁), (110)", "r²SCAN+rVV10": 8.32, "one-shot HSE06": 9.07, "HSE06": 9.12}, {"member": "tetragonal (P4₂/nmc), (100)", "note": "A film that we count as having left this phase is 0.05 J/m² lower in r²SCAN+rVV10. The bare film that its change counts from is only metastable, 0.30 J/m² over one that has left the phase, in r²SCAN+rVV10.", "r²SCAN+rVV10": 8.37, "one-shot HSE06": 9.08, "HSE06": 9.12}, {"member": "tetragonal (P4₂/nmc), (112)", "note": "A film that we count as having left this phase is 0.17 J/m² lower in r²SCAN+rVV10. Any faces with which it leaves its phase are passed over, so its faces needn't be those that it has at other thicknesses.", "r²SCAN+rVV10": 8.99, "one-shot HSE06": 9.69, "HSE06": 9.78}], "agreement": {"margin": 0.05, "all methods": {"on_each_member's_sign": {"agree": 6, "disagree": 0}, "on_each_pair's_order": {"agree": 12, "disagree": 0, "too_close_to_tell": 3}}, "one-shot HSE06 against r²SCAN+rVV10": {"on_each_member's_sign": {"agree": 6, "disagree": 0}, "on_each_pair's_order": {"agree": 12, "disagree": 0, "too_close_to_tell": 3}, "mean_difference": 0.727, "mean_absolute_difference_as_percent_of_the_mean_size": 8.6, "mean_absolute_difference_in_changes_between_members_as_percent_of_their_mean_size": 7.2}, "HSE06 against r²SCAN+rVV10": {"on_each_member's_sign": {"agree": 3, "disagree": 0}, "on_each_pair's_order": {"agree": 2, "disagree": 0, "too_close_to_tell": 1}, "mean_difference": 0.78, "mean_absolute_difference_as_percent_of_the_mean_size": 9.1, "mean_absolute_difference_in_changes_between_members_as_percent_of_their_mean_size": 7.5}}}, {"quantity": "the energy of the change from the bare film, against free HF and H2O at 0 K, in eV for each (O replaced by 2 F)", "methods_and_checks": ["Single points, in VASP unless another code is named, on r²SCAN+rVV10 structures that the learned potential PET-MAD searched, at 0 K with static nuclei. One-shot HSE06 is HSE06's energy and levels on r²SCAN+rVV10's orbitals, without self-consistency. It hasn't been checked against measurements. A search with twice the effort, from another seed, found a lower form, by over 0.02 J/m², in 3 of 34 films with an ending or moved ions that keep their phase. The largest gain was 0.09 J/m², or 8% of their mean surface energy. The records give the forms so found, but a film with no such start may have missed as much."], "members": [{"member": "monoclinic (P2₁/c), (-101)", "note": "The bare film that its change counts from lies on another cut of the crystal, so that change includes rearranging the film from one cut to the other.", "r²SCAN+rVV10": -2.746, "r²SCAN": -2.814, "PBEsol": -2.519, "LDA": -2.575, "one-shot HSE06": -2.742}, {"member": "monoclinic (P2₁/c), (011)", "r²SCAN+rVV10": -3.37, "r²SCAN": -3.342, "PBEsol": -3.074, "LDA": -3.274, "one-shot HSE06": -3.225}, {"member": "monoclinic (P2₁/c), (110)", "r²SCAN+rVV10": -2.91, "r²SCAN": -2.871, "PBEsol": -2.608, "LDA": -2.777, "one-shot HSE06": -2.728}, {"member": "polar orthorhombic (Pca2₁), (011)", "note": "A film that we count as having left this phase is 0.07 J/m² lower in r²SCAN+rVV10. Its faces have over 11 μC/cm² of uncancelled charge. The bare film that its change counts from is only metastable, 0.35 J/m² over one that has left the phase, in r²SCAN+rVV10.", "r²SCAN+rVV10": -2.982, "r²SCAN": -2.929, "PBEsol": -2.665, "LDA": -2.891, "one-shot HSE06": -2.792}, {"member": "polar orthorhombic (Pca2₁), (101)", "note": "A film that we count as having left this phase is 0.17 J/m² lower in r²SCAN+rVV10. Its faces have over 11 μC/cm² of uncancelled charge. Any faces with which it leaves its phase are passed over, so its faces needn't be those that it has at other thicknesses. The bare film that its change counts from is only metastable, 0.21 J/m² over one that has left the phase, in r²SCAN+rVV10.", "r²SCAN+rVV10": -3.333, "r²SCAN": -3.292, "PBEsol": -3.031, "LDA": -3.215, "one-shot HSE06": -3.165, "HSE06": -3.164}, {"member": "polar orthorhombic (Pca2₁), (110)", "r²SCAN+rVV10": -3.217, "r²SCAN": -3.186, "PBEsol": -2.886, "LDA": -3.047, "one-shot HSE06": -3.065, "HSE06": -3.068}, {"member": "tetragonal (P4₂/nmc), (100)", "note": "A film that we count as having left this phase is 0.05 J/m² lower in r²SCAN+rVV10. The bare film that its change counts from is only metastable, 0.30 J/m² over one that has left the phase, in r²SCAN+rVV10.", "r²SCAN+rVV10": -3.239, "r²SCAN": -3.18, "PBEsol": -2.937, "LDA": -3.288, "one-shot HSE06": -3.087, "HSE06": -3.097}], "agreement": {"margin": 0.03, "all methods": {"on_each_member's_sign": {"agree": 7, "disagree": 0}, "on_each_pair's_order": {"agree": 17, "disagree": 1, "too_close_to_tell": 3}}, "r²SCAN against r²SCAN+rVV10": {"on_each_member's_sign": {"agree": 7, "disagree": 0}, "on_each_pair's_order": {"agree": 20, "disagree": 0, "too_close_to_tell": 1}, "mean_difference": 0.0261, "mean_absolute_difference_as_percent_of_the_mean_size": 1.5, "mean_absolute_difference_in_changes_between_members_as_percent_of_their_mean_size": 14.8}, "PBEsol against r²SCAN+rVV10": {"on_each_member's_sign": {"agree": 7, "disagree": 0}, "on_each_pair's_order": {"agree": 20, "disagree": 0, "too_close_to_tell": 1}, "mean_difference": 0.297, "mean_absolute_difference_as_percent_of_the_mean_size": 9.5, "mean_absolute_difference_in_changes_between_members_as_percent_of_their_mean_size": 11.9}, "LDA against r²SCAN+rVV10": {"on_each_member's_sign": {"agree": 7, "disagree": 0}, "on_each_pair's_order": {"agree": 18, "disagree": 1, "too_close_to_tell": 2}, "mean_difference": 0.104, "mean_absolute_difference_as_percent_of_the_mean_size": 3.8, "mean_absolute_difference_in_changes_between_members_as_percent_of_their_mean_size": 28.7}, "one-shot HSE06 against r²SCAN+rVV10": {"on_each_member's_sign": {"agree": 7, "disagree": 0}, "on_each_pair's_order": {"agree": 19, "disagree": 0, "too_close_to_tell": 2}, "mean_difference": 0.142, "mean_absolute_difference_as_percent_of_the_mean_size": 4.6, "mean_absolute_difference_in_changes_between_members_as_percent_of_their_mean_size": 21.8}, "HSE06 against r²SCAN+rVV10": {"on_each_member's_sign": {"agree": 3, "disagree": 0}, "on_each_pair's_order": {"agree": 2, "disagree": 0, "too_close_to_tell": 1}, "mean_difference": 0.153, "mean_absolute_difference_as_percent_of_the_mean_size": 4.7, "mean_absolute_difference_in_changes_between_members_as_percent_of_their_mean_size": 23.3}}}, {"quantity": "the mean surface stress, in N/m", "methods_and_checks": ["Single points, in VASP unless another code is named, on r²SCAN+rVV10 structures that the learned potential PET-MAD searched, at 0 K with static nuclei. One-shot HSE06 is HSE06's energy and levels on r²SCAN+rVV10's orbitals, without self-consistency. It hasn't been checked against measurements. A search with twice the effort, from another seed, found a lower form, by over 0.02 J/m², in 3 of 34 films with an ending or moved ions that keep their phase. The largest gain was 0.09 J/m², or 8% of their mean surface energy. The records give the forms so found, but a film with no such start may have missed as much."], "members": [{"member": "monoclinic (P2₁/c), (-101)", "note": "The bare film that its change counts from lies on another cut of the crystal, so that change includes rearranging the film from one cut to the other.", "r²SCAN+rVV10": 1.5}, {"member": "monoclinic (P2₁/c), (011)", "r²SCAN+rVV10": 0.17}, {"member": "monoclinic (P2₁/c), (110)", "r²SCAN+rVV10": 0.08}, {"member": "polar orthorhombic (Pca2₁), (011)", "note": "A film that we count as having left this phase is 0.07 J/m² lower in r²SCAN+rVV10. Its faces have over 11 μC/cm² of uncancelled charge. The bare film that its change counts from is only metastable, 0.35 J/m² over one that has left the phase, in r²SCAN+rVV10."}, {"member": "polar orthorhombic (Pca2₁), (101)", "note": "A film that we count as having left this phase is 0.17 J/m² lower in r²SCAN+rVV10. Its faces have over 11 μC/cm² of uncancelled charge. Any faces with which it leaves its phase are passed over, so its faces needn't be those that it has at other thicknesses. The bare film that its change counts from is only metastable, 0.21 J/m² over one that has left the phase, in r²SCAN+rVV10."}, {"member": "polar orthorhombic (Pca2₁), (110)", "r²SCAN+rVV10": -0.12}, {"member": "tetragonal (P4₂/nmc), (100)", "note": "A film that we count as having left this phase is 0.05 J/m² lower in r²SCAN+rVV10. The bare film that its change counts from is only metastable, 0.30 J/m² over one that has left the phase, in r²SCAN+rVV10.", "r²SCAN+rVV10": 0.62}, {"member": "tetragonal (P4₂/nmc), (112)", "note": "A film that we count as having left this phase is 0.17 J/m² lower in r²SCAN+rVV10. Any faces with which it leaves its phase are passed over, so its faces needn't be those that it has at other thicknesses.", "r²SCAN+rVV10": 0.74}]}, {"quantity": "the vacuum's level beside the polarisation's negative face, over that beside its positive one, in eV", "methods_and_checks": ["Single points, in VASP unless another code is named, on r²SCAN+rVV10 structures that the learned potential PET-MAD searched, at 0 K with static nuclei. One-shot HSE06 is HSE06's energy and levels on r²SCAN+rVV10's orbitals, without self-consistency. It hasn't been checked against measurements. A search with twice the effort, from another seed, found a lower form, by over 0.02 J/m², in 3 of 34 films with an ending or moved ions that keep their phase. The largest gain was 0.09 J/m², or 8% of their mean surface energy. The records give the forms so found, but a film with no such start may have missed as much."], "members": [{"member": "polar orthorhombic (Pca2₁), (011)", "note": "A film that we count as having left this phase is 0.07 J/m² lower in r²SCAN+rVV10. Its faces have over 11 μC/cm² of uncancelled charge. The bare film that its change counts from is only metastable, 0.35 J/m² over one that has left the phase, in r²SCAN+rVV10.", "r²SCAN+rVV10": 1.51, "r²SCAN": 1.51, "PBEsol": 1.34, "LDA": 1.35}, {"member": "polar orthorhombic (Pca2₁), (101)", "note": "A film that we count as having left this phase is 0.17 J/m² lower in r²SCAN+rVV10. Its faces have over 11 μC/cm² of uncancelled charge. Any faces with which it leaves its phase are passed over, so its faces needn't be those that it has at other thicknesses. The bare film that its change counts from is only metastable, 0.21 J/m² over one that has left the phase, in r²SCAN+rVV10.", "r²SCAN+rVV10": 1.85, "r²SCAN": 1.86, "PBEsol": 1.69, "LDA": 1.69}], "agreement": {"margin": 0.05, "all methods": {"on_each_member's_sign": {"agree": 2, "disagree": 0}, "on_each_pair's_order": {"agree": 1, "disagree": 0}}, "r²SCAN against r²SCAN+rVV10": {"on_each_member's_sign": {"agree": 2, "disagree": 0}, "on_each_pair's_order": {"agree": 1, "disagree": 0}, "mean_difference": 0.005, "mean_absolute_difference_as_percent_of_the_mean_size": 0.3, "mean_absolute_difference_in_changes_between_members_as_percent_of_their_mean_size": 2.9}, "PBEsol against r²SCAN+rVV10": {"on_each_member's_sign": {"agree": 2, "disagree": 0}, "on_each_pair's_order": {"agree": 1, "disagree": 0}, "mean_difference": -0.165, "mean_absolute_difference_as_percent_of_the_mean_size": 9.8, "mean_absolute_difference_in_changes_between_members_as_percent_of_their_mean_size": 2.9}, "LDA against r²SCAN+rVV10": {"on_each_member's_sign": {"agree": 2, "disagree": 0}, "on_each_pair's_order": {"agree": 1, "disagree": 0}, "mean_difference": -0.16, "mean_absolute_difference_as_percent_of_the_mean_size": 9.5, "mean_absolute_difference_in_changes_between_members_as_percent_of_their_mean_size": 0.0}}}, {"quantity": "the polar shift in the film's middle, as a percentage of the crystal's", "methods_and_checks": ["Single points, in VASP unless another code is named, on r²SCAN+rVV10 structures that the learned potential PET-MAD searched, at 0 K with static nuclei. One-shot HSE06 is HSE06's energy and levels on r²SCAN+rVV10's orbitals, without self-consistency. It hasn't been checked against measurements. A search with twice the effort, from another seed, found a lower form, by over 0.02 J/m², in 3 of 34 films with an ending or moved ions that keep their phase. The largest gain was 0.09 J/m², or 8% of their mean surface energy. The records give the forms so found, but a film with no such start may have missed as much."], "members": [{"member": "polar orthorhombic (Pca2₁), (011)", "note": "A film that we count as having left this phase is 0.07 J/m² lower in r²SCAN+rVV10. Its faces have over 11 μC/cm² of uncancelled charge. The bare film that its change counts from is only metastable, 0.35 J/m² over one that has left the phase, in r²SCAN+rVV10.", "r²SCAN+rVV10": 64.0}, {"member": "polar orthorhombic (Pca2₁), (101)", "note": "A film that we count as having left this phase is 0.17 J/m² lower in r²SCAN+rVV10. Its faces have over 11 μC/cm² of uncancelled charge. Any faces with which it leaves its phase are passed over, so its faces needn't be those that it has at other thicknesses. The bare film that its change counts from is only metastable, 0.21 J/m² over one that has left the phase, in r²SCAN+rVV10.", "r²SCAN+rVV10": 51.0}, {"member": "polar orthorhombic (Pca2₁), (110)", "r²SCAN+rVV10": 93.0}]}]}